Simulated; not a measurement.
{"formula": "CdSiAsP", "space_group": "Cc", "property": "effective masses", "method": {"name": "r²SCAN without spin–orbit coupling or phonons, as the bare bands' conductivity masses, averaged over each edge's carriers at 300 K", "program": "The DFT code and BoltzTraP2 26.3.1", "known_error": "In our tests against HSE06 with spin–orbit coupling, r²SCAN's mean masses were 8% off for the electrons of 12 semiconductors and 13% off for the holes of nine, which were mostly too light."}, "notes": ["A carrier's mass is the harmonic mean over directions.", "The distance to the next band is the least at one k-point, among the states within 0.1 eV of the edge.", "The remaining notes are on the crystal's structure and ground state.", "The gap in r²SCAN is typically 20 to 30% too narrow, by our tests."], "structure": {"cell": {"a": 8.217, "b": 8.213, "c": 6.694, "beta": 127.05}, "sites": [["Cd", "4a", 0, 0.1332, 0], ["Si", "4a", 0.0128, 0.38, 0.5], ["As", "4a", 0.1545, 0.1443, 0.7493], ["P", "4a", 0.1121, 0.3991, 0.251]], "relaxed_in": "r²SCAN", "starting_structure": "a calculated one from the Open Quantum Materials Database"}, "values": {"electron_mass_mₑ": 0.37, "electron_masses_by_direction_mₑ": {"at 2° from a": 0.3, "along b": 0.31, "at 2° from the normal to the ab plane": 0.67}, "electron_density_of_states_mass_mₑ": 0.39, "effective_density_of_conduction_states_at_300_K_per_cm3": 6e+18, "conduction_bottom_at": "Γ", "distance_to_the_next_conduction_band_eV": 0.27, "hole_mass_mₑ": 0.33, "hole_masses_by_direction_mₑ": {"at 20° from the normal to the bc plane": 0.17, "along b": 0.53, "at 20° from c": 0.75}, "hole_density_of_states_mass_mₑ": 0.37, "effective_density_of_valence_states_at_300_K_per_cm3": 5.7e+18, "valence_top_at": "Γ", "distance_to_the_next_valence_band_eV": 0.23}, "ground_state": {"method": "r²SCAN", "program": "dft", "energy_above_hull_meV_per_atom": 3, "magnetic_order": "none"}, "run_times": {"this_property": ["r²SCAN single point with band energies (8 atoms, 60 k-points, bands at 88 k-points): 21 s on 4 vCPUs (AMD EPYC).", "r²SCAN single point with band energies, 4 runs (8 atoms, 60 k-points): from 14 s (bands at 320 k-points) to 17 s (bands at 299 k-points) on 16 vCPUs (AMD EPYC), summing to 61 s.", "BoltzTraP2, band interpolation and Boltzmann transport (8 atoms, 5 bands, 614 irreducible k-points): 9 s on 4 vCPUs (AMD EPYC).", "Together these used 18 vCPU-minutes."]}}